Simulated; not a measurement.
{"series": "Capture at the (+1/0) level of interstitial Rh, in several hosts", "what_changes": "the host", "about": "These values are gathered from the members' own records, and the series may have further members that aren't given here. A pair of members is compared in the methods that have both. The methods disagree on it if two put it in opposite orders, each by more than any stated margin, and it's otherwise too close to tell if one is within that margin. Signs are counted likewise. A percentage is null where the mean size is within the margin. Agreement between methods doesn't show that they're right.", "quantities": [{"quantity": "the level above the valence band, in eV", "methods_and_checks": ["DFT, in supercells of 120 to 224 sites, with the screened hybrid HSE06, r²SCAN with 1/ε∞ of exact exchange (DD-r²SCAN), the middle-range hybrid HISS and plain r²SCAN. Each has its own band edges and its own curves, along the line between the two charges' minima. A small v is a vacancy. HSE06's levels passed their lab check, missing 55 measured ones, mostly in Si, Ge and GaN, by 0.13 eV on average (10% of the gap), while HISS's and r²SCAN's failed it. HSE06's differences within a host missed by 0.14 eV, nearly their own mean size, its only three in oxides were about 0.4 eV too shallow, and no gate oxide or silicon nitride was checked."], "members": [{"member": "Rh_i in silicon", "note": "Its own record has further notes.", "HISS": 0.36, "r²SCAN": 0.01}, {"member": "Rh_i in zinc-blende GaAs", "note": "Its own record has further notes.", "HSE06": 0.78, "DD-r²SCAN": 0.81, "HISS": 1.01, "r²SCAN": 0.59}, {"member": "Rh_i in wurtzite GaN", "note": "Its own record has further notes.", "HSE06": 1.98, "DD-r²SCAN": 2.29, "HISS": 2.52}, {"member": "Rh_i in monoclinic HfO₂", "note": "0 is never the stable charge. Its own record has further notes.", "HSE06": 4.49, "DD-r²SCAN": 4.9, "HISS": 5.23, "r²SCAN": 3.6}, {"member": "Rh_i in β-Si₃N₄", "HSE06": 3.13, "HISS": 3.83}, {"member": "Rh_i in α-Al₂O₃", "note": "Its own record has further notes.", "HSE06": 5.61, "DD-r²SCAN": 6.96, "HISS": 6.48, "r²SCAN": 4.83}]}, {"quantity": "the mean of the two charges' relaxation energies, in eV", "methods_and_checks": ["DFT, in supercells of 120 to 224 sites, with the screened hybrid HSE06, r²SCAN with 1/ε∞ of exact exchange (DD-r²SCAN), the middle-range hybrid HISS and plain r²SCAN. Each has its own band edges and its own curves, along the line between the two charges' minima. A small v is a vacancy. These missed their lab check: 20 in HSE06, mostly in GaN, were too large by 0.17 eV on average (53% of their mean), as an offset and not a factor, though changes within a host were good to 28%."], "members": [{"member": "Rh_i in silicon", "note": "Its own record has further notes.", "HSE06": 0.05, "DD-r²SCAN": 0.04, "HISS": 0.06, "r²SCAN": 0.03}, {"member": "Rh_i in zinc-blende GaAs", "note": "Its own record has further notes."}, {"member": "Rh_i in wurtzite GaN", "note": "Its own record has further notes. DD-r²SCAN's rests on an extended curve.", "DD-r²SCAN": 1.41, "HISS": 1.45}, {"member": "Rh_i in monoclinic HfO₂", "note": "0 is never the stable charge. Its own record has further notes. r²SCAN's rests on an extended curve.", "HSE06": 1.57, "DD-r²SCAN": 1.61, "HISS": 1.66, "r²SCAN": 1.45}, {"member": "Rh_i in β-Si₃N₄", "HSE06": 0.83, "HISS": 0.84}, {"member": "Rh_i in α-Al₂O₃", "note": "Its own record has further notes.", "HSE06": 2.11, "DD-r²SCAN": 2.24, "HISS": 2.21, "r²SCAN": 2.11}]}, {"quantity": "the classical barrier to capturing an electron, in eV, where the level is in the gap and the curves give one under 2.5", "methods_and_checks": ["DFT, in supercells of 120 to 224 sites, with the screened hybrid HSE06, r²SCAN with 1/ε∞ of exact exchange (DD-r²SCAN), the middle-range hybrid HISS and plain r²SCAN. Each has its own band edges and its own curves, along the line between the two charges' minima. A small v is a vacancy. These missed their lab check: half of 16 in HSE06 were 0.12 to 2.3 eV where the measured activation energy is under 0.09, so a high one doesn't show that the real capture is slow."], "members": [{"member": "Rh_i in silicon", "note": "Its own record has further notes. HSE06's is not found, as the level stops moving."}, {"member": "Rh_i in zinc-blende GaAs", "note": "Its own record has further notes. HSE06's is not found, as the level stops moving."}, {"member": "Rh_i in wurtzite GaN", "note": "Its own record has further notes.", "HISS": 0.08}, {"member": "Rh_i in monoclinic HfO₂", "note": "0 is never the stable charge. Its own record has further notes. DD-r²SCAN's and r²SCAN's rest on an extended curve.", "HSE06": 0.01, "DD-r²SCAN": 0.01, "HISS": 0.01, "r²SCAN": 0.03}, {"member": "Rh_i in β-Si₃N₄", "note": "HSE06's and HISS's rest on an extended curve."}, {"member": "Rh_i in α-Al₂O₃", "note": "Its own record has further notes. HSE06's is 0.0 to 0.1, by where the extension begins. r²SCAN's rests on an extended curve.", "r²SCAN": 0.04}]}, {"quantity": "the classical barrier to capturing a hole, in eV, where the level is in the gap and the curves give one under 2.5", "methods_and_checks": ["DFT, in supercells of 120 to 224 sites, with the screened hybrid HSE06, r²SCAN with 1/ε∞ of exact exchange (DD-r²SCAN), the middle-range hybrid HISS and plain r²SCAN. Each has its own band edges and its own curves, along the line between the two charges' minima. A small v is a vacancy. These missed their lab check: half of 16 in HSE06 were 0.12 to 2.3 eV where the measured activation energy is under 0.09, so a high one doesn't show that the real capture is slow."], "members": [{"member": "Rh_i in silicon", "note": "Its own record has further notes. HSE06's, DD-r²SCAN's and HISS's rest on an extended curve.", "HSE06": 0.03, "DD-r²SCAN": 0.04, "r²SCAN": 0.0}, {"member": "Rh_i in zinc-blende GaAs", "note": "Its own record has further notes. HSE06's, DD-r²SCAN's, HISS's and r²SCAN's rest on an extended curve."}, {"member": "Rh_i in wurtzite GaN", "note": "Its own record has further notes. HSE06's, DD-r²SCAN's and HISS's rest on an extended curve."}, {"member": "Rh_i in monoclinic HfO₂", "note": "0 is never the stable charge. Its own record has further notes. HISS's rests on an extended curve."}, {"member": "Rh_i in β-Si₃N₄"}, {"member": "Rh_i in α-Al₂O₃", "note": "Its own record has further notes. HSE06's and r²SCAN's rest on an extended curve."}]}]}